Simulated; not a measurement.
{"formula": "LiPm2FeO6", "space_group": "R-3", "property": "orbital make-up of the electronic states", "method": {"name": "r²SCAN+U (U = 2.5 eV on Fe), with Löwdin's projections of the states", "program": "our DFT code", "known_error": "In our tests on eleven compounds of Cr to Ni, VASP's U, which acts on other orbitals than our DFT code's, gave the d states 1 to 9 points more of the valence edge, in one made the lowest empty state another band's, and moved the d states' centre up by up to 0.4 eV and the anion's p down by up to 0.6 in the five where those were compared, while another choice of orbitals often changes a share by 10 to 60% of itself."}, "notes": ["Our DFT code projects the states on free atoms' orbitals, made orthogonal by Löwdin's method, and our own script averages over energy, so counts and shares are approximate.", "A shell's centre is the mean energy of the middle 80% of its filled states, over all its element's atoms, and its marks are the means around their 10% and 90% points. Its count includes its share of the bonds, so a formally empty shell has one too.", "What a shell has below the lowest energy that is counted, as in the 2s bands of N, O and F, is left out, so its count can be short.", "Energies are from the valence-band top, and states are counted down to −12 eV. A shell may have gaps between its marks, so its centre is a mean and needn't be a level. Weight in a distant band can pull a mark far out, and the centre too.", "The U lowers the filled states of the shell that it acts on and raises the empty ones, so these figures depend on its size.", "The shares of the highest filled and the lowest empty state are means over any states that are degenerate with them. Those within 0.3 eV can differ, since a flatter band nearby can outweigh that state.", "The rest of the states lies in shells that aren't named, such as most elements' outer s, or in no orbital, as between the atoms. Most metals' empty p shells aren't projected on, so their neighbours' counts and shares take in part of that weight.", "The d shell of Pm is wide enough to take in part of the neighbours' states, so its weight in the filled states can be too high.", "The remaining notes are on the crystal's structure and ground state.", "Pm is calculated as trivalent, with its 4f electrons held in the core, so their moment and levels are left out. Its PAW file is pslibrary's, regenerated with an added f projector that was set by agreement with VASP.", "In our tests on oxides, the gap in r²SCAN with a U missed measured ones by 0.5 eV on average, and was about as often too wide as too narrow.", "r²SCAN+U can choose the wrong magnetic order, or give one to a crystal that really has none."], "structure": {"cell": {"a": 5.421, "c": 12.729}, "sites": [["Li", "3a", 0, 0, 0], ["Pm", "6c", 0, 0, 0.2501], ["Fe", "3b", 0, 0, 0.5], ["O", "18f", 0.0188, 0.443, 0.2486]], "relaxed_in": "r²SCAN+U (U = 2.5 eV on Fe)", "starting_structure": "a guess, made by putting other elements into another crystal's structure, and relaxing or resizing it with learned potentials"}, "values": {"filled_shells": {"Pm 5d": {"electrons_per_atom": 1.2, "centre_eV": -2.65, "lower_mark_eV": -4.6, "upper_mark_eV": -0.9}, "Fe 3d": {"electrons_per_atom": 5.6, "centre_eV": -5.46, "lower_mark_eV": -6.8, "upper_mark_eV": -2.4}, "O 2p": {"electrons_per_atom": 4.9, "centre_eV": -2.17, "lower_mark_eV": -4.5, "upper_mark_eV": -0.5}}, "shares_within_0.3_eV_of_the_valence_band_top_percent": {"O 2p": 96, "Pm 5d": 2, "Fe 3d": 1, "the rest": 2}, "shares_within_0.3_eV_of_the_conduction_band_bottom_percent": {"Fe 3d": 46, "O 2p": 46, "Pm 5d": 3, "the rest": 5}, "shares_of_the_highest_filled_state_percent": {"O 2p": 98, "Pm 5d": 1, "the rest": 1}, "shares_of_the_lowest_empty_state_percent": {"O 2p": 49, "Fe 3d": 41, "Pm 5d": 3, "the rest": 7}}, "ground_state": {"method": "r²SCAN+U", "program": "our DFT code", "energy_above_hull_meV_per_atom": 0, "magnetic_order_without_4f_moments": "antiferromagnetic"}, "run_times": {"this_property": ["Our DFT code, r²SCAN+U single point with density of states (20 atoms, 100 k-points, 880-point k-mesh for the density of states, spin-polarised): 55 s on 16 vCPUs (AMD EPYC)."]}}